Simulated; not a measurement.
{"formula": "CsAuNpS3", "space_group": "Cmcm", "property": "band gap", "method": {"name": "HSE06, without phonons or spin–orbit coupling", "program": "dft", "known_error": "We have no test on such magnets, and in our tests on four magnetic dioxides of actinides HSE06 missed the measured gap by 0.3 eV on average."}, "notes": ["The least direct gap is taken within one spin.", "HSE06 with spin–orbit coupling isn't set up here for magnets.", "Spin–orbit coupling, which is left out, splits a partly filled f shell, and may change this gap markedly.", "Coordinates of k are in the reciprocal axes of the conventional cell.", "The remaining notes are on the crystal's structure and ground state.", "A partly filled 5f shell has several states in r²SCAN, and a calculation can end in one that is up to 0.1 eV per atom above the lowest, with another gap and another ranking of the magnetic orders.", "The ground state's moments on neptunium are the spins alone, without the orbital moments that spin–orbit coupling brings. The real moments on neptunium, and their order, may be quite different, or they may vanish.", "r²SCAN puts the filled 5f levels of neptunium too high and the empty ones too low, so the real gap may be much wider than r²SCAN's.", "r²SCAN+rVV10 can choose the wrong magnetic order, or give one to a crystal that really has none."], "caution": "The crystal's structure or ground state is in some doubt; see the notes after the results.", "structure": {"cell": {"a": 4.076, "b": 15.258, "c": 10.354}, "sites": [["Cs", "4c", 0, 0.2588, 0.25], ["Au", "4c", 0, 0.5508, 0.25], ["Np", "4a", 0, 0, 0], ["S", "4c", 0, 0.945, 0.25], ["S", "8f", 0, 0.3825, 0.5385]], "relaxed_in": "r²SCAN+rVV10", "starting_structure": "a calculated one from the Open Quantum Materials Database"}, "values": {"band_gap_eV": 1.87, "gap_type": "indirect", "valence_top_at": "zone-boundary point k = (0, 1, 0)", "conduction_bottom_at": "zone-boundary point k = (0.5, 0.5, 0)", "least_direct_gap_eV": 1.92, "least_direct_gap_at": "zone-boundary point k = (0, 1, 0)", "band_gap_with_spin_orbit_eV": null}, "ground_state": {"method": "r²SCAN+rVV10", "program": "dft", "energy_above_hull_meV_per_atom": 0, "band_gap_eV": 0.85, "band_gap_with_spin_orbit_eV": 0.77, "magnetic_order": "ferromagnetic", "kind_of_order_is_decided_in_this_method": false}, "notes_on_the_results": {"notes": ["Both edges belong to the majority spin.", "The remaining notes are on the crystal's structure and ground state.", "The magnetic order is undecided, since the lowest states are too close to rank with confidence."]}, "run_times": {"this_property": ["HSE06 single point with band energies, 2 runs (12 atoms, 24 k-points, bands at 5 k-points, spin-polarised): 2.5 to 6.1 min each on 16 vCPUs.", "PBEsol+U single point, 2 runs (12 atoms, 10 k-points, spin-polarised): 17 to 25 s each on 4 vCPUs (Intel Xeon).", "PBEsol+U search for the lowest filling of the orbitals (12 atoms, 10 k-points, spin-polarised, light settings): 2.1 min on 4 vCPUs (Intel Xeon).", "Together these used 2.5 vCPU-hours."]}}